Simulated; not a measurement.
{"formula": "Ba3Ti2O7", "space_group": "Fmm2", "property": "Seebeck coefficient against doping and temperature", "of": {"carriers": "electrons"}, "method": {"name": "Boltzmann equation at a constant relaxation time, on HSE06's bands with spin–orbit coupling, as our own script fitted them to its levels and r²SCAN's", "program": "The DFT code and BoltzTraP2 26.3.1", "known_error": "In our only tests with gaps over 1 eV in r²SCAN, on three oxides and TiCoSb, whose gaps reach 2.2 eV, it fell short of all 14 measured coefficients, typically by a third. Our checks add no k-points between the lines that a note describes, so a value can occasionally be off by several times what they show, above all where many bands cross near an edge, as in a supercell."}, "notes": ["Each mass is that of one parabolic band with as many electrons and the same conductivity or Seebeck coefficient.", "While one sign of carrier conducts, the coefficient depends on how the relaxation time changes with energy, and not on its length. The second set of values has scattering in proportion to the density of states, which in doped crystals missed measurements by more, nearly always falling short, and sometimes had the wrong sign.", "The highest power factor is sought among the dopings of 10¹⁷ to 10²¹ per cm³ that give the coefficient the carriers' own sign, and leave the Fermi level within 0.5 eV of the gap.", "Doping only moves the Fermi level in the static crystal's bands, which is crude at 10²¹ per cm³. Phonon drag and polarons are left out, and whether the crystal can be so doped or so heated isn't calculated.", "The remaining notes are on the crystal's structure and ground state.", "The gap in r²SCAN is typically 20 to 30% too narrow, by our tests."], "caution": "Some of these results are doubtful; see the notes after them.", "structure": {"cell": {"a": 5.697, "b": 21.234, "c": 5.714}, "sites": [["Ba", "4a", 0, 0, 0], ["Ba", "8c", 0, 0.1835, 0.0014], ["Ti", "8c", 0, 0.095, 0.4882], ["O", "4a", 0, 0, 0.5147], ["O", "8c", 0, 0.1861, 0.5142], ["O", "16e", 0.245, 0.0945, 0.2659]], "relaxed_in": "r²SCAN", "starting_structure": "a calculated one from the Materials Project"}, "values": {"net_doping_per_cm3": [1e+18, 1e+19, 1e+20, 1e+21], "seebeck_coefficient_microvolt_per_K": {"300 K": [-579, -382, -193, -43], "600 K": [-658, -460, -264, -82], "900 K": [-702, -503, -306, -121]}, "seebeck_coefficient_with_scattering_by_density_of_states_microvolt_per_K": {"300 K": [-543, -345, -156, -40], "600 K": [-630, -432, -239, -61], "900 K": [-670, -472, -275, -79]}, "seebeck_coefficient_by_axis_microvolt_per_K": {"a": {"300 K": [-581, -384, -194, -46], "600 K": [-662, -464, -268, -87], "900 K": [-706, -508, -310, -126]}, "b": {"300 K": [null, null, null, null], "600 K": [null, null, null, null], "900 K": [null, null, null, -333]}, "c": {"300 K": [-578, -381, -192, -41], "600 K": [-656, -458, -261, -77], "900 K": [-696, -498, -300, -113]}}, "conductivity_over_relaxation_time_1e18_per_ohm_m_s": {"300 K": [0.025, 0.25, 2.5, 24], "600 K": [0.025, 0.25, 2.4, 23], "900 K": [0.024, 0.24, 2.4, 22]}, "conductivity_over_relaxation_time_by_axis_1e18_per_ohm_m_s": {"a": {"300 K": [0.029, 0.29, 2.9, 30], "600 K": [0.029, 0.29, 2.9, 29], "900 K": [0.029, 0.29, 2.9, 27]}, "b": {"300 K": [null, null, null, null], "600 K": [null, null, null, null], "900 K": [null, null, null, 0.95]}, "c": {"300 K": [0.046, 0.46, 4.5, 43], "600 K": [0.044, 0.44, 4.4, 41], "900 K": [0.042, 0.42, 4.2, 38]}}, "fermi_level_above_the_conduction_band_bottom_eV": {"300 K": [-0.11, -0.05, 0.02, 0.19], "600 K": [-0.28, -0.16, -0.03, 0.18], "900 K": [-0.46, -0.28, -0.09, 0.16]}, "conductivity_mass_in_electron_masses": {"300 K": [1.1, 1.1, 1.1, 1.2], "600 K": [1.1, 1.1, 1.2, 1.2], "900 K": [1.2, 1.2, 1.2, 1.3]}, "seebeck_mass_in_electron_masses": {"300 K": [1.9, 1.9, 1.9, 1.4], "600 K": [1.8, 1.8, 1.8, 1.4], "900 K": [1.7, 1.7, 1.7, 1.5]}, "highest_power_factor_over_relaxation_time_1e10_W_per_m_K2_s": {"300 K": 10, "600 K": 22, "900 K": 34}, "doping_at_that_power_factor_per_cm3": {"300 K": 2e+20, "600 K": 4e+20, "900 K": 6e+20}, "seebeck_coefficient_at_that_power_factor_microvolt_per_K": {"300 K": -140, "600 K": -160, "900 K": -160}, "gap_of_these_bands_eV": 3.87}, "ground_state": {"method": "r²SCAN", "program": "dft", "energy_above_hull_meV_per_atom": 5, "magnetic_order": "none"}, "notes_on_the_results": {"notes": ["The bands are r²SCAN's, corrected by a fit to HSE06's own levels at 45 k-points. Near the edges the fit misses a point that is left out of it by about 3 meV, on average.", "The bands have a gap of 3.87 eV, against a gap of 2.76 eV in r²SCAN with spin–orbit coupling.", "Within 0.3 eV of their bottom, the conduction bands have minima at the zone-boundary point k = (0, 1, 0) (one valley) and at the zone-boundary point k = (0, 1, 0) (one valley, 0.05 eV higher). Here k is in the reciprocal axes of the conventional cell. Valleys with a barrier of under 15 meV between them count as one. Where two bands cross, the interpolation can make the crossing look like a valley.", "The sums count the calculated bands' states within 1.2 eV of the band edges, with BoltzTraP2's limit on the Fermi function's argument (fd._FD_XMAX) set to 60. For the second set, our script finds the mean squared velocity at each energy in bins of 0.005 meV, on up to eight randomly shifted k-meshes.", "BoltzTraP2 interpolated the bands from 671 k-points that symmetry leaves distinct, and misses further points near the edges by about 1 meV. The crystal's lattice planes lie up to 10.6 Å apart, so each k-point near a band edge was put on a line of 12 across the zone, at right angles to those planes. As a check, the sums were repeated with lines of half as many, and with a Fourier series that is smoother from one line to the next, each time with other random shifts. That changes the given tables of Seebeck coefficients and conductivities by 4% or less, with a coefficient's size taken as at least 86 μV/K and at most 500. The values along an axis are null wherever it conducts under 2% as well as the best, since the fit's errors of a few meV can exceed the bands' own dispersion along it.", "The values without an axis are for grains of all orientations side by side. It can conduct under 5% as well along b as it does at best, so the coefficient there is of little use."]}, "run_times": {"this_property": ["r²SCAN+SOC single point with band energies, 9 runs (12 atoms, 64 k-points): from 13 s (bands at 9 k-points) to 52 s (bands at 118 k-points) on 16 vCPUs, summing to 5.3 min.", "Gaussian-process model of a hybrid's correction to the bands, 3 runs: 2 to 3 s each on 4 vCPUs (AMD EPYC), summing to 8 s.", "HSE06+SOC single point with band energies, 2 runs (12 atoms, 25 k-points, light settings): 2.5 min (bands at 20 k-points) and 2.8 min (bands at 16 k-points) on 16 vCPUs (AMD EPYC).", "BoltzTraP2, band interpolation and Boltzmann transport, 3 runs (12 atoms, 30 bands): from 41 s to 42 s (both of those: 671 irreducible k-points) on 4 vCPUs (Intel Xeon), summing to 2.1 min.", "BoltzTraP2, band interpolation and search for valleys (12 atoms, 30 bands, 323 irreducible k-points): 6 s on 4 vCPUs (Intel Xeon).", "Together these used 3.0 vCPU-hours."]}}